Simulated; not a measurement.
{"formula": "TiRu", "space_group": "Pm-3m", "property": "lattice thermal conductivity", "of": {"temperature_K": 300}, "method": {"name": "the phonons' Boltzmann equation with three-phonon, four-phonon and isotope scattering but none by electrons, and wave-like tunnelling between branches, on forces from r²SCAN", "program": "The DFT code, phono3py 4.13 and FourPhonon 1.3, with our own scripts for the force constants", "known_error": "In our test on six metals, against the lattice's part in published calculations that have the electrons' scattering, three came within 15% and three were about 2 to 4 times too high, and four carbides and nitrides that we checked for their high values were 4 to 9 times too high."}, "notes": ["The conductivity is a mean over directions, for the perfect lattice as it is at 0 K, whether or not that survives to this temperature.", "The force constants were fitted to the forces in 72 randomly displaced supercells, without the long-range forces of Born charges, which need a gap.", "In r²SCAN the crystal has no gap, or one of under 0.1 eV. Heat that electrons carry, which is most of a good metal's, is left out, and so is their scattering of phonons. In our test, InAs, InSb and black phosphorus, whose calculated gaps are under 0.1 eV, came within 13% of their measured conductivities. Cu, TiC and θ-TaN came within 15% of the lattice's part in published calculations that have that scattering, but W was 4 times as high. Al was about 2 to 3.5 times as high as published even without it.", "The strongest bonds set the cubic forces' share, which says little of a loosely held atom.", "The carriers' medians are weighted by the heat that each mode carries, and that of the free path needn't be the product of the other two. These medians follow whichever modes still carry the heat, so more scattering can raise them.", "Branches are counted from the lowest at each wavevector.", "The phonons' mesh has 9,261 wavevectors, and a listed mode's share of the heat is that of all its equivalent wavevectors together. The modes nearest Γ also stand for the longer waves that the mesh misses, so their shares, and those of the lowest frequencies, depend on the mesh.", "The grains' walls are taken to scatter every phonon.", "The heat capacity and the diffusivity too are the vibrations' alone.", "The supercells' electrons are smeared by 0.2 eV, which weakens any anomaly that comes from the Fermi surface.", "Wavevectors q are in the reciprocal axes of the conventional cell."], "values": {"conductivity_W_per_m_K": 74, "isotopically_pure_conductivity_W_per_m_K": 120, "conductivity_in_100_nm_grains_W_per_m_K": 44, "lattice_thermal_diffusivity_mm2_per_s": 28, "isochoric_heat_capacity_MJ_per_m3_K": 2.61, "heat_carriers": {"median_free_path_nm": 58, "median_speed_km_per_s": 3.0, "median_lifetime_ps": 19, "percent_of_heat_capacity_that_carries_half_the_heat": 12}, "frequency_below_which_heat_is_carried_cm-1": {"50%": 158, "90%": 259}, "percent_of_heat_by_frequency_cm-1": {"0 to 50": 9, "50 to 100": 12, "100 to 150": 24, "150 to 200": 27, "200 to 250": 16, "250 to 300": 10, "over 300": 3}, "percent_of_heat_by_branch": {"1": 26, "2": 22, "3": 23, "4": 11, "5": 10, "6": 6}, "modes_that_carry_the_most_heat": [{"branch": 3, "at": "q = (1/21, 1/21, 0)", "equivalent_wavevectors": 12, "frequency_cm-1": 47, "speed_km_per_s": 6.3, "lifetime_ps": 94, "percent_of_heat": 1.5}, {"branch": 3, "at": "q = (1/21, 0, 0)", "equivalent_wavevectors": 6, "frequency_cm-1": 36, "speed_km_per_s": 6.9, "lifetime_ps": 130, "percent_of_heat": 1.4}, {"branch": 3, "at": "q = (1/7, 2/21, 1/21)", "equivalent_wavevectors": 48, "frequency_cm-1": 119, "speed_km_per_s": 5.5, "lifetime_ps": 27, "percent_of_heat": 1.0}, {"branch": 3, "at": "q = (4/21, 2/21, 1/21)", "equivalent_wavevectors": 48, "frequency_cm-1": 144, "speed_km_per_s": 4.9, "lifetime_ps": 30, "percent_of_heat": 0.9}, {"branch": 2, "at": "q = (1/21, 0, 0)", "equivalent_wavevectors": 6, "frequency_cm-1": 17, "speed_km_per_s": 3.2, "lifetime_ps": 290, "percent_of_heat": 0.7}, {"branch": 1, "at": "q = (1/21, 0, 0)", "equivalent_wavevectors": 6, "frequency_cm-1": 17, "speed_km_per_s": 3.2, "lifetime_ps": 290, "percent_of_heat": 0.7}, {"branch": 3, "at": "q = (2/21, 1/21, 0)", "equivalent_wavevectors": 24, "frequency_cm-1": 76, "speed_km_per_s": 6.4, "lifetime_ps": 25, "percent_of_heat": 0.7}, {"branch": 3, "at": "q = (4/21, 1/7, 1/21)", "equivalent_wavevectors": 48, "frequency_cm-1": 154, "speed_km_per_s": 4.5, "lifetime_ps": 26, "percent_of_heat": 0.7}], "heat_capacity_weighted_anharmonic_linewidth_percent_of_frequency": 0.15, "cubic_forces_at_classical_thermal_displacements_percent_of_harmonic": 9, "four_phonon_percent_of_heat_carrying_phonons_scattering": 6, "tunnelling_percent_of_conductivity": 0}, "structure": {"cell": {"a": 3.066}, "sites": [["Ti", "1a", 0, 0, 0], ["Ru", "1b", 0.5, 0.5, 0.5]], "relaxed_in": "r²SCAN", "starting_structure": "a measured one from the Crystallography Open Database"}, "ground_state": {"method": "r²SCAN", "program": "dft", "energy_above_hull_meV_per_atom": 0, "magnetic_order": "none"}, "notes_on_the_results": {"notes": ["The conductivity would be 8% higher without four-phonon scattering, and 8% lower in the relaxation-time approximation.", "Our own correction for the longest sound waves, which phono3py's mesh samples poorly, gives 3% of the conductivity.", "A separate calculation of its harmonic spectrum, by frozen waves, found no imaginary mode at its own wavevectors."]}, "run_times": {"this_property": ["Drawing of randomly displaced supercells: 1 s on 4 vCPUs (Intel Xeon).", "r²SCAN single point, 74 runs: from 7 s (18 atoms, 72 k-points) to 52 s (24 atoms, 72 k-points) on 16 vCPUs, summing to 20 min.", "r²SCAN single point, 2 runs (16 atoms, 72 k-points): 17 s each on 4 vCPUs (AMD EPYC).", "phono3py and FourPhonon, phonon Boltzmann transport with three-phonon scattering and randomly sampled four-phonon processes, after a fit of force constants to given forces (2 atoms, 9,261 three-phonon q-points): 3.1 min on 16 vCPUs (AMD EPYC).", "Together these used 6.1 vCPU-hours."]}}